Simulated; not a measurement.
{"material": "amorphous Zn₇₄In₁₃W₁₃ oxide", "nominal_atomic_percent": {"In": 5.59, "O": 56.99, "W": 5.59, "Zn": 31.83}, "how_its_cells_were_made": "The learned potential PET-MAD-S 1.6 cooled 6 melts of about 100 atoms (starting temperature 2200 to 2500 K) at 49 to 56 K/ps, with its pressure corrected to DFT's, to 45% of their starting temperature, and then to 300 K in a few ps. VASP, in r²SCAN+rVV10 without spin, then relaxed each glass's atoms and volume at 0 K. Springs kept the hot anions from pairing. So fast a quench leaves more disorder than a real glass has, and the composition may really crystallise or unmix.", "cell": "Number 5 of 6. One cell's values scatter about the glass's.", "atoms_in_the_cell": {"In": 6, "O": 59, "W": 6, "Zn": 32}, "structure": {"method": "A learned potential's quench, last relaxed in r²SCAN+rVV10 by our DFT code.", "cubic_cell_side_angstrom": 10.813, "positions_angstrom": {"In": [[9.2, 3.52, 2.2], [7.55, 1.17, 7.9], [5.34, 6.94, 9.48], [0.71, 0.9, 8.24], [6.41, 9.02, 2.41], [9.87, 8.89, 7.03]], "O": [[7.03, 2.9, 9.11], [2.31, 6.44, 1.68], [5.23, 9.57, 4.04], [7.85, 10.17, 3.59], [3.08, 0.42, 5.36], [7.68, 8.82, 0.63], [5.71, 2.56, 1.11], [9.0, 2.4, 0.4], [0.92, 1.4, 0.88], [5.62, 0.26, 7.38], [0.73, 1.21, 3.65], [3.63, 5.61, 6.19], [4.23, 10.76, 10.45], [9.55, 4.88, 8.55], [10.11, 10.52, 1.75], [9.33, 8.24, 5.1], [7.66, 0.26, 9.83], [1.04, 9.41, 3.53], [4.67, 8.1, 1.31], [0.82, 2.61, 9.54], [4.42, 5.76, 0.11], [7.12, 2.65, 6.33], [1.11, 5.07, 6.61], [0.45, 7.82, 8.31], [8.25, 10.44, 6.57], [4.31, 3.03, 6.88], [7.27, 6.45, 10.27], [8.34, 5.24, 6.24], [8.93, 5.19, 1.0], [9.71, 7.55, 2.34], [4.63, 4.88, 2.5], [6.04, 5.66, 7.92], [2.97, 4.55, 8.66], [6.03, 0.11, 1.64], [8.24, 8.07, 8.09], [9.78, 7.51, 10.56], [9.61, 1.94, 7.96], [6.08, 7.95, 6.0], [9.63, 2.9, 5.45], [1.51, 9.17, 0.95], [3.91, 7.11, 3.81], [1.59, 2.56, 6.92], [5.18, 1.78, 4.1], [0.86, 6.35, 3.98], [2.92, 0.38, 2.16], [0.51, 3.67, 2.05], [7.84, 2.67, 3.5], [5.57, 8.91, 9.09], [6.17, 4.61, 4.84], [7.09, 6.97, 2.29], [2.69, 3.65, 4.57], [2.6, 8.32, 6.11], [3.02, 3.15, 0.55], [3.16, 7.65, 9.54], [0.97, 5.02, 10.57], [0.18, 10.6, 6.39], [10.26, 10.3, 9.43], [8.97, 4.88, 3.81], [2.3, 10.39, 8.42]], "W": [[2.76, 4.14, 6.96], [8.33, 6.88, 0.93], [7.91, 3.89, 5.13], [1.06, 0.1, 2.29], [1.28, 3.24, 0.34], [4.03, 6.56, 2.14]], "Zn": [[1.92, 6.61, 5.54], [8.54, 9.11, 9.72], [5.61, 6.07, 6.03], [4.08, 0.2, 3.67], [2.28, 8.48, 8.02], [0.89, 7.68, 2.37], [7.45, 9.13, 5.15], [9.57, 1.05, 5.9], [9.51, 9.29, 3.23], [2.6, 5.91, 10.1], [4.86, 1.33, 5.97], [9.03, 3.29, 9.45], [7.05, 1.9, 0.03], [8.0, 6.08, 8.13], [0.45, 8.84, 10.2], [6.58, 9.14, 7.5], [4.64, 3.63, 4.03], [3.26, 9.16, 0.11], [10.41, 3.8, 7.03], [4.96, 4.09, 0.61], [9.57, 0.57, 0.07], [1.91, 1.93, 5.05], [4.16, 10.7, 8.53], [4.36, 1.19, 1.08], [9.68, 6.58, 4.18], [1.4, 4.58, 3.54], [4.33, 8.49, 5.27], [5.93, 3.72, 7.78], [6.13, 10.06, 10.61], [10.65, 6.21, 9.33], [1.68, 9.89, 5.37], [6.81, 1.1, 3.16]]}}, "density": {"method": "The volume that VASP's r²SCAN+rVV10 gave after the learned potential's quench.", "known_error": "It was 4% from the measured density (root mean square) in 45 oxide glasses and dense films.", "g_per_cm3": 6.34}, "thermal_conductivity": {"method": "Calculated by the harmonic theory of Allen and Feldman, in r²SCAN+rVV10 without spin, by our plane-wave PAW DFT code. That relaxed the cell's atoms again at its volume, to 0.003 eV/Å, and found its force constants by perturbation theory, at 500 eV and Γ. They were interpolated to 4×4×4 wavevectors, with the long-ranged forces of the Born charges. A mode's diffusivity sums its couplings to the others by the heat flux, and we gave that sum's delta function a Gaussian's standard deviation of 0.88 meV, which is four spacings of the lower half of the modes. The modes have Bose–Einstein statistics, and the structure is frozen at every temperature. Anharmonicity, the long free paths of sound waves, any electrons' heat and a film's interfaces are left out.", "known_error": "It usually reads low, and it failed its check on films. For about 55 bulk oxide glasses at room temperature, it gave a median 0.8 of the measured value, and 0.65 to 1.1 for eight in ten. About a quarter of those were measured as diffusivities, which we multiplied by our own heat capacities. For 19 oxide and nitride films the median was 0.8 too, but that range was 0.5 to 1.6, and it predicted the changes between one laboratory's films no better than assuming none. In–Zn and In–Ga–Zn oxides read 0.45 to 0.75, and no oxide of Hf or Zr could be checked. Other temperatures are nearly unchecked, and the cold values can be much lower still, as Si₃N₄'s was at 100 K.", "at_300_k_w_per_m_k": 0.745, "along_x_y_and_z_at_300_k_w_per_m_k": [0.728, 0.775, 0.732], "by_temperature_w_per_m_k": {"100 K": 0.442, "150 K": 0.567, "200 K": 0.65, "250 K": 0.706, "300 K": 0.745, "400 K": 0.792, "500 K": 0.817, "600 K": 0.833}}, "dielectric_response": {"method": "Perturbation theory in r²SCAN+rVV10 by our DFT code, on a shifted 2×2×2 mesh, with the ions' part from the harmonic modes at Γ. One soft mode can dominate that part in a cell.", "known_error": "These weren't themselves checked against measurements. In 356 oxide cells both constants were a median 2% above those of a method in VASP, whose static constant erred by about 25% against measured oxides. That one was 1.6 to 1.8 times too high for five of nine films with much La or Zr, and only 0.4 to 0.6 of the four highest measured constants, those of Nb₂O₅, SrTa₂O₆, LaLuO₃ and a bismuth borate.", "electronic_dielectric_constant": 4.37, "static_dielectric_constant": 18.3, "mean_born_charges_e": {"In": 3.37, "O": -2.16, "W": 6.23, "Zn": 2.19}}, "run_times": ["r²SCAN+rVV10 relaxation, perturbation theory with a field and Allen–Feldman sums in our DFT code (103 atoms): 636 s on 16 vCPUs (AMD EPYC)."]}